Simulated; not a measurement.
{"material": "amorphous SiO₂/largely crystalline HfO₂ with an oxide layer of 50% Be and 50% In", "family": "dipole layers between amorphous silica and largely crystalline hafnia", "design": {"dopant": "Be", "codopant": "In", "share": 50}, "added_cations_1e14_per_cm2": {"Be": 3.63, "In": 3.63}, "method": "Learned potentials made this structure. NEP89 quenched the two films, and PET-MAD relaxed them, and then, with every mass set to 25 u, melted the middle of the stack at 5000 K, held it at 3200 K for 4.5 ps, cooled it to 1400 K in 9 ps and then to 100 K, and relaxed it. r²SCAN at 500 eV (PAW, Γ point, dipole correction) then relaxed it for up to 12 steps, towards 0.12 eV/Å. Atoms tagged 0 stayed where the potentials put them, and those tagged 2 moved as one body. The undoped stacks' and crystalline oxides' values were calculated beforehand in the DFT code, with the same PAW files. A threshold shift is the vacuum step of a blank, which is the same stack with a layer of HfO₂, less this stack's.", "check_against_measurements": "This method missed its check: for six elements, differences between mean shifts were 0.32 V off, where 0.25 was allowed and predicting no change gives 0.44. That supports a large change's direction, and not its size. The other quantities are unchecked. No measured shift was compared for Be. No measured shift was compared for In.", "limits": "There is no silicon channel, gate metal or fixed charge, and the layer was put at the interface by hand. The potentials have no explicit long-range electrostatics. PET-MAD's energies favour large dipoles more than r²SCAN's do, so it probably exaggerates differences between layers. The slab's free faces can set its gap. The melt's height is fixed by an assumed volume for each oxide, which the added thickness mostly repeats.", "note": "This is one small glass. Its step scatters from glass to glass by 0.6 to 1.2 V, depending on the layer, so only the mean of many is a prediction. A state's shares are as the DFT code divides it among the atoms, and another division would give other shares.", "zero_of_the_shifts": "The blank only adds HfO₂ to HfO₂, which should shift nothing, yet its vacuum step lies 0.26 ± 0.05 V from that of the stack with no layer, for an unknown cause. So the zero of these shifts is unsure by about that much, and those from the blank were mostly more negative than the measured ones. This layer's mean shift is negative from the blank and positive from the stack with no layer, so the calculation doesn't show which way it moves a threshold.", "threshold_shift_of_all_cells_V": {"mean": -0.078, "standard_error": 0.077, "cells": 125, "mean_from_the_stack_with_no_layer": 0.182}, "r2SCAN": {"vacuum_step_hafnia_less_silica_eV": -1.399, "slab_gap_eV": 3.166, "highest_filled_state_shares": {"O": 0.95, "Si": 0.0, "Hf": 0.05, "Be": 0.0, "In": 0.0}, "lowest_empty_state_shares": {"O": 0.54, "Si": 0.01, "Hf": 0.07, "Be": 0.01, "In": 0.37}, "threshold_shift_V": -0.303, "largest_force_left_eV_per_angstrom": 0.197, "dopants": {"Be": {"effective_coordination_number": 3.08, "oxygen_bond_angstrom": 1.563, "share_of_its_oxygens_on_Si": 0.46, "share_of_its_oxygens_on_Hf": 0.77}, "In": {"effective_coordination_number": 4.71, "oxygen_bond_angstrom": 2.131, "share_of_its_oxygens_on_Si": 0.46, "share_of_its_oxygens_on_Hf": 0.62}}, "Si_O_Si_bridges": 41, "oxygens_on_one_Si": 14, "O_O_bonds": 0}, "structure_from_the_learned_potentials": {"cell_angstrom": [10.5, 10.5, 28.0], "elements": "O O O O O Si Si Si Si O Si Si O O O O O O O O Si Si O O Si Si O O O O Si O O Si Si O O Si O O Si Si Si Si O Si O O O O O O Si Si O O O Si O O O O O Si O O O O O Si O O Hf O Hf Hf Hf Hf O O O O O O O O O O O Hf O O O O O O O O O O O O O O Hf Hf Hf O O O O O Hf Hf Hf O O O O O Hf Hf Hf Hf Hf Hf O Hf O Hf Hf O O O O O Hf Hf O O Hf O O O O O Be O Be O O In Be O In Be O In In O O O", "tags": "011010011110010011100101011000111100001111111011100001110000000000111001221111211121211221222121121212211212212121211212122122221122111121222112111111111111111111", "positions_angstrom": [[1.5, 6.109, 8.513], [0.149, 1.196, 11.623], [1.217, 9.894, 14.703], [9.453, 1.032, 5.186], [9.664, 3.957, 12.592], [4.208, 8.184, 6.191], [9.647, 2.476, 5.981], [6.87, 3.226, 11.769], [0.647, 7.37, 11.485], [3.718, 9.263, 10.419], [8.319, 4.55, 9.346], [3.072, 6.487, 8.38], [7.533, 4.379, 7.882], [0.429, 5.794, 11.286], [8.498, 3.562, 5.567], [2.8, 2.696, 7.505], [1.904, 1.391, 9.582], [1.388, 3.44, 11.161], [3.657, 6.677, 9.893], [9.347, 2.106, 7.544], [7.524, 4.675, 6.296], [10.488, 4.231, 11.279], [7.769, 8.031, 7.625], [2.878, 1.428, 11.878], [6.704, 9.218, 7.654], [0.008, 6.759, 8.848], [7.187, 3.804, 13.275], [3.265, 4.152, 5.421], [8.193, 6.123, 5.911], [9.105, 8.671, 5.385], [1.549, 1.844, 11.074], [4.529, 1.042, 13.75], [9.092, 0.535, 9.689], [3.984, 2.222, 12.764], [9.963, 10.041, 5.697], [0.976, 9.902, 5.178], [5.645, 8.907, 6.47], [2.952, 1.328, 8.37], [5.744, 0.374, 10.9], [7.863, 1.905, 11.602], [4.916, 7.869, 13.825], [3.622, 7.781, 11.07], [9.101, 0.846, 11.26], [10.165, 3.53, 16.574], [9.107, 5.984, 9.256], [2.338, 2.895, 5.948], [8.632, 10.073, 12.172], [2.193, 7.703, 11.859], [7.17, 4.254, 10.522], [3.351, 7.867, 7.544], [0.69, 3.065, 5.816], [9.98, 10.101, 7.32], [4.397, 5.188, 6.059], [4.931, 10.147, 9.769], [5.878, 9.071, 9.026], [5.424, 6.688, 14.765], [5.934, 4.643, 5.856], [2.359, 10.478, 5.793], [3.961, 5.355, 7.627], [3.424, 9.337, 5.371], [2.252, 0.192, 7.425], [2.692, 1.472, 5.198], [4.458, 0.77, 8.633], [8.807, 7.499, 6.518], [10.143, 7.243, 7.381], [4.354, 6.725, 5.444], [0.216, 7.917, 10.008], [9.606, 3.712, 9.953], [5.291, 2.8, 11.921], [9.003, 0.622, 8.101], [7.481, 0.161, 7.671], [4.716, 7.502, 12.237], [4.144, 5.077, 22.393], [5.294, 3.326, 22.818], [8.066, 8.691, 18.581], [2.845, 4.372, 15.229], [7.183, 5.057, 18.354], [8.401, 6.992, 15.318], [0.044, 3.336, 22.822], [8.761, 10.434, 16.944], [10.117, 2.186, 17.585], [1.387, 10.062, 19.147], [2.852, 3.334, 22.769], [5.089, 4.06, 15.445], [5.614, 5.077, 21.004], [8.673, 8.838, 14.511], [7.191, 5.352, 16.308], [5.613, 8.579, 21.002], [0.04, 10.335, 22.817], [5.334, 0.914, 17.923], [8.098, 10.333, 22.768], [8.14, 8.583, 20.81], [5.615, 1.58, 20.999], [1.871, 3.39, 19.198], [2.849, 10.331, 22.765], [9.368, 10.27, 19.346], [4.209, 7.05, 18.732], [2.893, 1.586, 20.81], [5.1, 10.383, 16.286], [2.891, 8.584, 20.805], [9.893, 4.895, 17.478], [5.291, 10.33, 22.814], [5.289, 6.828, 22.817], [6.955, 1.905, 17.05], [1.508, 7.831, 14.595], [1.479, 10.336, 21.292], [2.387, 1.554, 18.64], [8.142, 5.082, 20.812], [0.04, 6.832, 22.818], [7.359, 8.167, 16.768], [8.097, 6.836, 22.768], [7.18, 6.895, 19.156], [6.733, 3.33, 21.292], [8.441, 1.441, 18.614], [1.482, 3.336, 21.294], [3.877, 10.331, 18.78], [1.968, 8.1, 16.801], [8.144, 1.585, 20.811], [6.836, 10.446, 19.024], [8.101, 3.333, 22.769], [3.489, 5.18, 18.789], [4.142, 8.579, 22.39], [9.392, 8.582, 22.396], [0.691, 6.513, 17.496], [6.728, 6.829, 21.293], [9.395, 5.082, 22.396], [2.848, 6.834, 22.761], [4.147, 1.579, 22.393], [1.694, 6.839, 19.214], [6.964, 2.974, 15.277], [6.73, 10.331, 21.292], [0.363, 8.584, 21.006], [4.038, 2.375, 17.987], [5.317, 4.699, 18.288], [7.467, 3.23, 19.167], [6.036, 9.05, 13.879], [9.396, 1.585, 22.397], [2.977, 8.526, 18.62], [0.365, 1.588, 21.006], [2.893, 5.079, 20.808], [1.478, 6.833, 21.289], [1.06, 3.535, 15.758], [7.179, 1.191, 14.408], [0.363, 5.084, 21.004], [2.313, 6.031, 14.412], [3.187, 3.319, 13.606], [5.764, 5.456, 15.555], [10.491, 8.029, 12.83], [9.266, 9.0, 13.119], [2.444, 5.33, 17.116], [9.969, 8.0, 18.376], [3.299, 0.034, 15.123], [0.022, 9.247, 19.296], [10.399, 6.988, 15.639], [7.14, 9.932, 15.582], [8.54, 4.67, 13.264], [8.337, 6.09, 13.68], [0.186, 0.198, 16.308], [6.468, 0.207, 12.713], [2.104, 0.885, 16.706], [3.493, 8.539, 14.364], [8.896, 3.345, 15.567]]}, "structure_after_r2SCAN": {"cell_angstrom": [10.5, 10.5, 28.0], "elements": "O O O O O Si Si Si Si O Si Si O O O O O O O O Si Si O O Si Si O O O O Si O O Si Si O O Si O O Si Si Si Si O Si O O O O O O Si Si O O O Si O O O O O Si O O O O O Si O O Hf O Hf Hf Hf Hf O O O O O O O O O O O Hf O O O O O O O O O O O O O O Hf Hf Hf O O O O O Hf Hf Hf O O O O O Hf Hf Hf Hf Hf Hf O Hf O Hf Hf O O O O O Hf Hf O O Hf O O O O O Be O Be O O In Be O In Be O In In O O O", "tags": "011010011110010011100101011000111100001111111011100001110000000000111001221111211121211221222121121212211212212121211212122122221122111121222112111111111111111111", "positions_angstrom": [[1.5, 6.109, 8.513], [0.256, 1.33, 11.611], [1.539, 10.194, 14.673], [9.453, 1.032, 5.186], [9.939, 3.926, 12.575], [4.208, 8.184, 6.191], [9.647, 2.476, 5.981], [7.059, 3.436, 11.816], [0.702, 7.474, 11.346], [3.766, 9.323, 10.429], [8.351, 4.628, 9.326], [3.072, 6.487, 8.38], [7.533, 4.379, 7.882], [0.46, 5.902, 11.223], [8.498, 3.562, 5.567], [2.8, 2.696, 7.505], [1.996, 1.352, 9.643], [1.507, 3.57, 10.955], [3.663, 6.707, 9.89], [9.347, 2.106, 7.544], [7.524, 4.675, 6.296], [10.591, 4.304, 11.207], [7.769, 8.031, 7.625], [2.988, 1.677, 11.954], [6.704, 9.218, 7.654], [0.027, 6.781, 8.827], [7.451, 4.031, 13.28], [3.265, 4.152, 5.421], [8.193, 6.123, 5.911], [9.105, 8.671, 5.385], [1.668, 1.974, 11.076], [4.651, 1.347, 13.854], [9.146, 0.593, 9.692], [4.122, 2.479, 12.803], [9.963, 10.041, 5.697], [0.976, 9.902, 5.178], [5.645, 8.907, 6.47], [2.952, 1.328, 8.37], [5.793, 0.453, 10.899], [7.988, 2.08, 11.579], [5.111, 8.078, 13.727], [3.725, 7.833, 11.039], [9.202, 0.992, 11.25], [10.442, 4.064, 16.261], [9.107, 6.071, 9.261], [2.338, 2.895, 5.948], [8.685, 10.262, 12.184], [2.256, 7.783, 11.824], [7.242, 4.422, 10.528], [3.351, 7.867, 7.544], [0.69, 3.065, 5.816], [9.98, 10.101, 7.32], [4.397, 5.188, 6.059], [4.983, 10.206, 9.781], [5.903, 9.097, 9.044], [5.484, 6.904, 14.737], [5.934, 4.643, 5.856], [2.359, 10.478, 5.793], [3.961, 5.355, 7.627], [3.424, 9.337, 5.371], [2.252, 0.192, 7.425], [2.692, 1.472, 5.198], [4.458, 0.77, 8.633], [8.807, 7.499, 6.518], [10.143, 7.243, 7.381], [4.354, 6.725, 5.444], [0.299, 8.015, 9.884], [9.654, 3.8, 9.911], [5.504, 2.925, 11.987], [9.003, 0.622, 8.101], [7.481, 0.161, 7.671], [4.841, 7.57, 12.177], [4.808, 5.499, 22.408], [5.958, 3.748, 22.832], [8.67, 9.092, 18.566], [3.164, 4.829, 15.092], [7.473, 5.467, 18.355], [9.026, 7.058, 15.496], [0.708, 3.758, 22.836], [9.114, 10.791, 16.84], [10.334, 2.821, 17.363], [2.044, 10.487, 19.206], [3.516, 3.755, 22.783], [5.397, 4.335, 15.385], [6.278, 5.499, 21.018], [8.869, 8.833, 14.418], [7.44, 5.658, 16.308], [6.277, 9.001, 21.016], [0.704, 10.756, 22.831], [5.899, 1.147, 17.813], [8.762, 10.755, 22.782], [8.804, 9.005, 20.824], [6.279, 2.002, 21.013], [2.548, 3.781, 19.168], [3.513, 10.752, 22.779], [10.019, 10.78, 19.173], [4.834, 7.387, 18.69], [3.557, 2.007, 20.824], [5.522, 10.472, 16.303], [3.555, 9.006, 20.819], [10.184, 5.6, 16.91], [5.955, 10.751, 22.829], [5.953, 7.249, 22.831], [7.41, 2.346, 17.054], [1.729, 8.236, 14.049], [2.143, 10.757, 21.306], [3.024, 1.901, 18.626], [8.806, 5.503, 20.827], [0.704, 7.254, 22.832], [7.95, 8.394, 16.829], [8.761, 7.258, 22.782], [7.748, 7.293, 19.179], [7.396, 3.751, 21.306], [8.932, 1.914, 18.565], [2.146, 3.758, 21.308], [4.511, 10.757, 18.911], [2.663, 8.682, 16.989], [8.808, 2.007, 20.825], [7.435, 10.841, 19.022], [8.765, 3.755, 22.783], [3.879, 5.584, 18.762], [4.806, 9.0, 22.405], [10.056, 9.004, 22.41], [1.39, 7.177, 17.334], [7.392, 7.251, 21.307], [10.059, 5.504, 22.411], [3.512, 7.256, 22.775], [4.811, 2.001, 22.407], [2.31, 7.207, 19.195], [7.184, 3.237, 15.239], [7.394, 10.752, 21.306], [1.027, 9.006, 21.02], [4.581, 2.565, 17.696], [5.662, 4.913, 18.364], [8.012, 3.697, 19.158], [6.256, 9.229, 13.76], [10.06, 2.006, 22.411], [3.686, 8.92, 18.717], [1.029, 2.01, 21.02], [3.557, 5.501, 20.822], [2.141, 7.255, 21.303], [1.383, 3.992, 15.544], [7.345, 1.399, 14.449], [1.027, 5.505, 21.018], [2.53, 6.446, 14.278], [3.433, 3.739, 13.48], [6.057, 5.743, 15.505], [10.569, 8.28, 12.602], [9.288, 9.108, 13.01], [2.894, 5.749, 17.006], [10.594, 8.479, 18.366], [3.604, 0.184, 15.278], [0.654, 9.751, 19.23], [11.001, 7.718, 15.569], [7.52, 10.005, 15.472], [9.041, 4.569, 13.61], [9.027, 6.082, 13.913], [0.538, 0.553, 16.276], [6.523, 0.521, 12.731], [2.416, 1.247, 16.75], [3.717, 8.867, 14.143], [9.192, 3.769, 15.206]]}, "run_times": ["melt and quench of 2 cells with the learned potential PET-MAD, 64 runs (162 atoms): 2,107 to 5,176 s each on 4 vCPUs (AMD EPYC, Intel Xeon).", "r²SCAN relaxation, 128 runs (162 atoms): 114 to 849 s each on 16 vCPUs (AMD EPYC, Intel Xeon).", "HSE06 single point, 4 runs (162 atoms): 663 to 802 s each on 16 vCPUs (Intel Xeon)."]}